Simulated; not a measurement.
{"formula": "Rb3Cu2MgBr9", "space_group": "P-3m1", "property": "band gap", "method": {"name": "HSE06, without phonons or spin–orbit coupling", "program": "dft", "known_error": "In our tests on 44 magnetic insulators of 3d metals, HSE06 missed the measured gap, mostly an edge of absorption, by 0.7 eV on average, and was usually too wide."}, "notes": ["Whether the gap is direct is judged in the zone of the magnetic cell, which is twice as large as the crystal's primitive cell and folds its bands.", "The remaining notes are on the crystal's structure and ground state.", "r²SCAN+rVV10 can choose the wrong magnetic order, or give one to a crystal that really has none."], "caution": "The crystal's structure or ground state is in some doubt; see the notes after the results.", "values": {"band_gap_eV": 0.15, "gap_type": "indirect, but nearly direct", "least_direct_gap_eV": 0.17, "sizes_of_the_largest_moments_within_atomic_spheres_μB": {"Cu": 0.45, "Br": 0.13}}, "structure": {"cell": {"a": 7.322, "c": 8.982}, "sites": [["Rb", "1a", 0, 0, 0], ["Rb", "2d", "1/3", "2/3", 0.3359], ["Cu", "2d", "1/3", "2/3", 0.84], ["Mg", "1b", 0, 0, 0.5], ["Br", "3e", 0.5, 0, 0], ["Br", "6i", 0.1691, 0.8309, 0.672]], "relaxed_in": "r²SCAN+rVV10", "starting_structure": "a calculated one from the Alexandria database"}, "ground_state": {"method": "r²SCAN+rVV10", "program": "dft", "energy_above_hull_meV_per_atom": 43, "band_gap_eV": 0.07, "magnetic_order": "antiferromagnetic"}, "notes_on_the_results": {"notes": ["The remaining notes are on the crystal's structure and ground state.", "In its magnetic order, a distortion strains the crystal by up to 1.0% and shifts atoms by up to 0.05 Å, which is averaged out in the structure that is given."]}, "run_times": {"this_property": ["HSE06 single point with band energies, 3 runs (30 atoms, 12 k-points, spin-polarised): from 1.7 min to 2.3 min (both of those: bands at 7 k-points) on 32 vCPUs (Intel Xeon), summing to 5.7 min.", "PBEsol+U single point (30 atoms, 4 k-points, spin-polarised): 33 s on 4 vCPUs (Intel Xeon).", "HSE06 single point (30 atoms, 12 k-points, spin-polarised): 1.8 min on 32 vCPUs (Intel Xeon).", "Together these used 4.0 vCPU-hours."]}}